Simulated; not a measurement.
{"formula": "La3AlCrS7", "space_group": "P2_1", "property": "surface energy and band edges", "of": {"face": "(1 0 0)", "termination": "La, with LaS2 at 0.72 Å beneath it as cut"}, "method": {"name": "r²SCAN on a slab, with HSE06 for the band edges that are marked so", "program": "dft", "known_error": "Magnets with a gap are untested, and on ten faces of other crystals ionisation energies were on average 0.8 eV too low in r²SCAN and 0.4 eV off in HSE06, and up to 1.7 and 1.1 too low."}, "notes": ["The slab was started in the crystal's magnetic order, and no other was tried at the face.", "The moments are sizes, for each element's outermost atoms, however deep those lie. Each is within a sphere whose radius is about 0.4 of its atom's shortest bond, so a change in that bond at the face changes the value by that alone.", "The cut isn't flat, but goes round some atoms.", "The slab's atoms weren't shaken in DFT, so any distortion that orders the orbitals at the face may have been missed. In our tests with a U on six faces whose ions have a choice of orbitals, shaking lowered two surface energies, by 12 and 23%.", "The slab is bare and stoichiometric. A learned potential (PET-OMat) chose its cut and starting positions, from which r²SCAN relaxed it, with its middle held. A reconstruction may have been missed.", "The remaining notes are on the crystal's structure and ground state.", "r²SCAN can choose the wrong magnetic order, or give one to a crystal that really has none."], "caution": "The crystal's structure or ground state is in some doubt; see the notes after the results.", "structure": {"cell": {"a": 10.283, "b": 6.082, "c": 17.649, "beta": 90.1}, "sites": [["La", "2a", 0.0046, 0, 0.131], ["La", "2a", 0.0548, 0.4975, 0.3178], ["La", "2a", 0.2017, 0.4884, 0.5634], ["La", "2a", 0.3012, 0.9906, 0.9368], ["La", "2a", 0.4429, 0.9922, 0.1811], ["La", "2a", 0.4902, 0.4922, 0.3674], ["Al", "2a", 0.2483, 0.9126, 0.4178], ["Al", "2a", 0.2502, 0.4144, 0.0836], ["Cr", "2a", 0.2493, 0.2779, 0.7512], ["Cr", "2a", 0.2503, 0.7775, 0.7497], ["S", "2a", 0.0598, 0.4958, 0.7077], ["S", "2a", 0.0611, 0.7654, 0.4606], ["S", "2a", 0.0922, 0.9951, 0.8248], ["S", "2a", 0.0972, 0.2673, 0.0074], ["S", "2a", 0.218, 0.2694, 0.1996], ["S", "2a", 0.2233, 0.0322, 0.6392], ["S", "2a", 0.2473, 0.2773, 0.4169], ["S", "2a", 0.2471, 0.7785, 0.0834], ["S", "2a", 0.2801, 0.5316, 0.8617], ["S", "2a", 0.2818, 0.7684, 0.3022], ["S", "2a", 0.4057, 0.7684, 0.4911], ["S", "2a", 0.4098, 0.5579, 0.6786], ["S", "2a", 0.4379, 0.0584, 0.7941], ["S", "2a", 0.4391, 0.2697, 0.0425]], "relaxed_in": "r²SCAN", "starting_structure": "a calculated one from the Materials Project", "slab": {"atoms": 144, "thickness_A": 30.8, "surface_cell": {"a": 6.08, "b": 17.65, "gamma": 90.0}}}, "values": {"surface_energy_J_per_m2": 0.74, "ionisation_energy_eV": 3.01, "electron_affinity_eV": 2.3, "ionisation_energy_hse06_eV": 3.81, "electron_affinity_hse06_eV": 1.75, "gap_at_face_eV": 0.7, "tensile_surface_stress_averaged_over_directions_N_per_m": -0.1, "outer_atoms_move_out_from_slab_middle_A": {"La": -0.48}, "moment_within_spheres_of_topmost_atoms_μB": {"Cr": 3.25}, "their_moment_within_spheres_in_the_crystal_μB": {"Cr": 3.27}}, "ground_state": {"method": "r²SCAN", "program": "dft", "energy_above_hull_meV_per_atom": 0, "magnetic_order": "ferrimagnetic", "kind_of_order_is_decided_in_this_method": false}, "notes_on_the_results": {"notes": ["The cut breaks 13.0 La–S (2.89 to 3.01 Å) bonds per nm², besides 1.9 La–S (3.68 Å) contacts, for the two new faces together.", "Another cut of this face gives 0.74 J/m².", "The remaining notes are on the crystal's structure and ground state.", "The crystal's relaxation began in space group P6_3 with 24 atoms in the primitive cell, and didn't keep that symmetry.", "The magnetic order is undecided, since the states that were compared may fill their orbitals differently. Its opposed Cr moments are equal, as in an antiferromagnet, and it counts as ferrimagnetic only because no symmetry relates their sites.", "Against the structure on which the magnetic orders were first compared, the lowest one's relaxation shifts atoms by up to 0.22 Å.", "Without a U, the gap in r²SCAN of a compound with moments on an open d shell can be several times too narrow."]}, "run_times": {"this_property": ["The learned potential PET-OMat, first guess at the structure, which DFT may not use (48 atoms): 14 s on 4 vCPUs (Intel Xeon).", "The learned potential PET-OMat, screening and relaxations of candidate slabs, 5 runs: from 2.4 min (at most 96 atoms, 1 face) to 9.5 min (at most 200 atoms, 5 faces) on 16 vCPUs (AMD EPYC), summing to 24 min.", "r²SCAN relaxation in a fixed cell, 8 runs (spin-polarised, cell with vacuum): from 3.3 min (96 atoms, 12 k-points, 5 steps) to 13 min (96 atoms, 8 k-points, 8 steps) on 16 vCPUs, summing to 49 min.", "r²SCAN relaxation in a fixed cell, 4 runs (144 atoms, 8 k-points, spin-polarised, cell with vacuum): from 4.1 min (6 steps) to 11 min (7 steps) on 32 vCPUs, summing to 24 min.", "r²SCAN single point, 20 runs (spin-polarised): from 18 s (48 atoms, 6 k-points, cell with vacuum) to 9.3 min (144 atoms, 10 k-points, cell with vacuum) on 16 vCPUs, summing to 49 min.", "r²SCAN single point (144 atoms, 10 k-points, spin-polarised, cell with vacuum): 2.5 min on 32 vCPUs (AMD EPYC).", "r²SCAN single point with band energies, 7 runs (spin-polarised): from 42 s (48 atoms, 6 k-points, bands at 1 k-point) to 20 min (144 atoms, 10 k-points, bands at 14 k-points, cell with vacuum) on 16 vCPUs (Intel Xeon), summing to 72 min.", "r²SCAN single point with band energies (144 atoms, 10 k-points, bands at 10 k-points, spin-polarised, cell with vacuum): 8.6 min on 32 vCPUs (AMD EPYC).", "HSE06 single point with band energies (48 atoms, 6 k-points, bands at 5 k-points, spin-polarised): 4.1 min on 32 vCPUs (Intel Xeon).", "HSE06 single point, 6 runs (spin-polarised, cell with vacuum): from 7.9 min (48 atoms, 6 k-points) to 26 min (96 atoms, 3 k-points) on 16 vCPUs, summing to 75 min.", "Together these used 92 vCPU-hours.", "These runs were for 6 cuts of its faces together."]}}